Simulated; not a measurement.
{"formula": "Sr2PtAu3Ge4", "space_group": "P-4m2", "property": "electric field gradients and quadrupole couplings", "method": {"name": "r²SCAN", "program": "our DFT code", "known_error": "In our tests on 74 crystals, 83 quadrupole couplings of various elements lay typically 10% from the measured ones, and within 25% four times in five, though small ones can be far off."}, "notes": ["The gradients are for atoms at rest. Vzz is the tensor's principal value of largest size. A coupling is the size of eQVzz/h, for the isotope's tabulated quadrupole moment Q (Stone, IAEA, INDC(NDS)-0833, 2021). A site's number counts its element's sites in the structure's order. The gradients are calculated with harder PAW data than usual, which can change the gradients at elements other than Au by about a tenth.", "Spin–orbit coupling is left out, which can move the gradients at and beside Pt and Au. In our tests it moved some heavy elements' by next to nothing, and Bi's in Bi₂Se₃ by over half.", "The gradient at Pt is what is left of large parts that cancel. In our repeats of gradients over 0.3 × 10²¹ V/m² that passed our other checks, our DFT code's and VASP's sizes differed by over a quarter at 3 of 36 sites of Pd and 12 of 55 of Pt."], "caution": "Some of these results are doubtful; see the notes after them.", "structure": {"cell": {"a": 4.5, "c": 10.427}, "sites": [["Sr", "2g", 0, 0.5, 0.247], ["Pt", "1a", 0, 0, 0], ["Au", "1b", 0.5, 0.5, 0], ["Au", "2g", 0, 0.5, 0.6329], ["Ge", "1c", 0.5, 0.5, 0.5], ["Ge", "1d", 0, 0, 0.5], ["Ge", "2g", 0, 0.5, 0.8789]], "relaxed_in": "r²SCAN", "starting_structure": "a calculated one from the Alexandria database"}, "values": {"sites": {"Sr": {"Vzz_1e21_V_per_m2": 0.85, "asymmetry": 0.88, "isotope": "87Sr", "quadrupole_coupling_size_MHz": 6.26, "highest_NQR_line_MHz": 0.974}, "Ge1": {"Vzz_1e21_V_per_m2": -8.47, "asymmetry": 0.0, "isotope": "73Ge", "quadrupole_coupling_size_MHz": 40.1, "highest_NQR_line_MHz": 6.69}, "Ge2": {"Vzz_1e21_V_per_m2": -8.38, "asymmetry": 0.0, "isotope": "73Ge", "quadrupole_coupling_size_MHz": 39.7, "highest_NQR_line_MHz": 6.62}, "Ge3": {"Vzz_1e21_V_per_m2": -1.73, "asymmetry": 0.32, "isotope": "73Ge", "quadrupole_coupling_size_MHz": 8.18, "highest_NQR_line_MHz": 1.35}}}, "ground_state": {"method": "r²SCAN", "program": "our DFT code", "energy_above_hull_meV_per_atom": 36, "magnetic_order": "none"}, "notes_on_the_results": {"notes": ["At Au2, a coarser mesh of k-points changes the gradient by 24%.", "By Löwdin's projections, Au1's d orbitals hold 9.58 electrons, and dxy + dx²−y² − (dxz + dyz)/2 − dz² is −0.01, with z along the axis of Vzz; Au2's d orbitals hold 9.55 electrons, and dxy + dx²−y² − (dxz + dyz)/2 − dz² is −0.01, with z along the axis of Vzz. These counts move charge from anions to cations, so they compare only between sites with like neighbours, and to about 0.03 electron. A positive imbalance makes Vzz more positive, but uneven p orbitals, which aren't counted, often outweigh it.", "At Sr, Pt, Ge1, Ge2 and Ge3, a coarser mesh of k-points may change the gradient by up to a quarter, or by 0.04 × 10²¹ V/m² where it is small.", "Where the asymmetry is near 1, Vzz's sign and axis say little."]}, "run_times": {"this_property": ["Our DFT code, r²SCAN single point with electric field gradients (10 atoms, 1,960 k-points, 800 eV cutoff): 89 s on 16 vCPUs (AMD EPYC).", "Our DFT code, r²SCAN single point with electric field gradients (10 atoms, 864 k-points, 800 eV cutoff): 2.4 min on 4 vCPUs (AMD EPYC).", "Our DFT code, r²SCAN single point (10 atoms, 432 k-points): 40 s on 4 vCPUs (AMD EPYC).", "Together these used 36 vCPU-minutes."]}}